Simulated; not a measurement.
{"formula": "Na5Al3F14", "space_group": "P4/mnc", "property": "surface energy and band edges", "of": {"face": "(0 0 1)", "termination": "half a plane of Na, with F at 0.80 Å beneath it as cut"}, "method": {"name": "r²SCAN on a slab, with HSE06 for the band edges that are marked so", "program": "dft", "known_error": "In our tests on ten faces, ionisation energies were on average 0.4 eV off in HSE06 and 0.8 in r²SCAN, and up to 1.1 and 1.7 too low (MgO), and seven faces' affinities 0.3 and 0.4 eV off on average, and up to 0.9 and 1.2; the surface energy is untested."}, "notes": ["The band edges are the crystal's own, and leave out the face's states in the gap.", "The cut leaves half of one plane on each side, and a face that ends in a whole plane can have very different values.", "The cut breaks 33.1 Na–F (2.24 to 2.80 Å) bonds per nm², for the two new faces together.", "The slab is bare and stoichiometric. A learned potential (PET-OMat) chose its cut and starting positions, from which r²SCAN relaxed it, with its middle held. A reconstruction may have been missed.", "The remaining notes are on the crystal's structure and ground state.", "The gap of a halide in r²SCAN is typically 25 to 35% too narrow, by our tests."], "caution": "Some of these results are doubtful; see the notes after them.", "values": {"surface_energy_J_per_m2": 0.59, "ionisation_energy_eV": 6.52, "electron_affinity_eV": -1.29, "ionisation_energy_hse06_eV": 7.63, "electron_affinity_hse06_eV": -1.55, "filled_surface_states_above_valence_top_eV": 0.19, "tensile_surface_stress_averaged_over_directions_N_per_m": -0.4, "outer_atoms_move_out_from_slab_middle_A": {"Na": -0.43}}, "structure": {"cell": {"a": 6.952, "c": 10.375}, "sites": [["Na", "2a", 0, 0, 0], ["Na", "8g", 0.2199, 0.7199, 0.25], ["Al", "2b", 0, 0, 0.5], ["Al", "4c", 0, 0.5, 0], ["F", "4e", 0, 0, 0.3272], ["F", "8h", 0.2522, 0.5735, 0], ["F", "16i", 0.0413, 0.3197, 0.1207]], "relaxed_in": "r²SCAN", "starting_structure": "a measured one from the Crystallography Open Database", "slab": {"atoms": 88, "thickness_A": 20.7, "surface_cell": {"a": 6.95, "b": 6.95, "gamma": 90.0}}}, "ground_state": {"method": "r²SCAN", "program": "dft", "energy_above_hull_meV_per_atom": 0, "magnetic_order": "none"}, "notes_on_the_results": {"notes": ["The slab's lowest empty level lies 1.4 eV below the crystal's conduction band. It isn't counted as a state of the face, since it is bound by under 0.7 eV, if at all, and so probably spreads into the vacuum.", "The gap is wider than any in our tests, so the band edges may be off by more than in those."]}, "run_times": {"this_property": ["The learned potential PET-OMat, first guess at the structure, which DFT may not use (44 atoms): 15 s on 4 vCPUs (AMD EPYC).", "The learned potential PET-OMat, screening and relaxations of candidate slabs, 4 runs: from 6.1 min (at most 128 atoms, 1 face) to 20 min (at most 200 atoms, 9 faces) on 16 vCPUs (AMD EPYC), summing to 39 min.", "r²SCAN single point, 11 runs (cell with vacuum): from 15 s (88 atoms, 2 k-points) to 80 s (132 atoms, 6 k-points) on 16 vCPUs (Intel Xeon), summing to 8.2 min.", "r²SCAN single point, 5 runs (44 atoms): from 18 s (3×3×3 k-mesh) to 38 s (9 k-points, cell with vacuum) on 4 vCPUs (Intel Xeon), summing to 2.4 min.", "r²SCAN relaxation in a fixed cell, 8 runs (cell with vacuum): from 31 s (44 atoms, 9 k-points, 5 steps) to 1.9 min (132 atoms, 6 k-points, 6 steps) on 16 vCPUs (Intel Xeon), summing to 9.0 min.", "r²SCAN single point with band energies, 4 runs (cell with vacuum): from 51 s (88 atoms, 9 k-points, bands at 16 k-points) to 2.5 min (132 atoms, 6 k-points, bands at 14 k-points) on 16 vCPUs (Intel Xeon), summing to 6.7 min.", "r²SCAN single point with band energies (44 atoms, 18 k-points, bands at 1 k-point): 19 s on 4 vCPUs (Intel Xeon).", "HSE06 single point with band energies (44 atoms, 18 k-points, bands at 1 k-point): 39 s on 16 vCPUs (Intel Xeon).", "HSE06 single point, 4 runs (cell with vacuum): from 47 s (44 atoms, 4 k-points) to 2.7 min (88 atoms, 4 k-points) on 16 vCPUs (Intel Xeon), summing to 6.6 min.", "Together these used 19 vCPU-hours.", "These runs were for 4 cuts of its faces together."]}}